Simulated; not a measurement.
{"formula": "SrGaAlS4", "space_group": "P4/nbm", "property": "point defect", "of": {"defect": "Mg on Al's site"}, "method": {"name": "HSE06 supercell at one k-point, with the atoms held where r²SCAN left them after a search in PBEsol, and corrected for its size", "program": "VASP 6.6.1, with our DFT code for the band gap and the permittivities, and pydefect 0.10.1 for the correction", "known_error": "Only two deep acceptors' levels were checked, which were 0.06 and 0.13 eV deeper than measured; it binds localised holes less deeply than our study in r²SCAN, by up to 2 eV in the widest gaps."}, "notes": ["Charges from +1 to −1 were calculated, in a supercell of 56 atoms whose images lie 11.9 Å apart. There, at one mean-value k-point, away from Γ, VASP relaxed eleven defect structures with PBEsol, and then, with r²SCAN, the best at each charge that the defect held. A relaxation stops, often at its first step in the second functional, once it is predicted to gain under 4 meV more in the first or 8 meV in the second, and that gain is counted. One that runs out of steps may have up to 50 meV left. The size correction (after Kumagai and Oba) uses a static permittivity of 7.9 to 9.5 by axis.", "Only the nearest neighbours are listed, so longer bonds may be left out.", "The remaining notes are on the crystal's structure and ground state.", "The gap in r²SCAN is typically 20 to 30% too narrow, by our tests."], "caution": "Some of these results are doubtful; see the notes after them.", "structure": {"origin_choice": 2, "cell": {"a": 7.487, "c": 5.948}, "sites": [["Sr", "2a", 0.25, 0.25, 0], ["Ga", "2d", 0.75, 0.25, 0.5], ["Al", "2c", 0.75, 0.25, 0], ["S", "8m", 0.0873, 0.9127, 0.2445]], "relaxed_in": "r²SCAN", "starting_structure": "a calculated one, made by putting other elements into a structure from the Materials Project or the Crystallography Open Database and relaxing it with the learned potential PET-OMat"}, "values": {"host_band_gap_eV": 3.74, "stable_charges": [0, -1], "further_charges_may_be_stable": true, "transition_levels": [{"charges": "0/-1", "above_valence_band_eV": null, "below_conduction_band_eV": null}]}, "ground_state": {"method": "r²SCAN", "program": "our DFT code", "energy_above_hull_meV_per_atom": 21, "magnetic_order": "none"}, "notes_on_the_results": {"notes": ["VASP then ran HSE06 on three of the defect's structures and on the perfect cell, with the atoms held. Those are the states that were stable in r²SCAN or might become so, and the hybrid hasn't tested any other charge. The valence-band top is the perfect cell's highest level, moved by r²SCAN's step from its k-point to the true top, and the gap of 3.7 eV is HSE06's by our DFT code.", "As the Fermi level rises through the gap, the defect's charge goes from 0 to −1. (0/−1) isn't settled: at a charge of 0, the study in r²SCAN, with self-interaction taken out, traps its hole, and the hybrid binds it less than that study does, and by under 0.6 eV if at all, on a structure from that study. It isn't known whether the defect can turn positive.", "Counting from the valence-band top, the study from r²SCAN's energies, in the same gap, has (0/−1) at 0.95 eV. That study's energy at a charge of 0 isn't plain r²SCAN's, whose self-interaction tends to spread a carrier. The trapped hole's energy is taken from its orbital, as calculated in the same structure without that carrier.", "At a charge of −1, it has 4 S at 2.40 Å, where Al had 4 S at 2.25 Å.", "With self-interaction taken out, the study in r²SCAN traps a hole 0.95 eV from the valence-band top, at a charge of 0. Methods can differ by half an eV or more on such a carrier, even on one structure.", "These further numbers aren't settled. A state at a charge of 0 isn't counted, since a carrier is bound less than in r²SCAN with its self-interaction taken out. If it is counted, then by HSE06's own states, at 0 and −1, (0/−1) lies 0.49 eV above the valence-band top.", "No starting structure put a second hole into the first one's distortion, so a state with two may lie lower than any here, which would deepen its level or add one.", "HSE06 often makes so wide a gap too narrow, by a few tenths of an eV or, in the widest, by over 2 eV, so levels may lie further from one edge or both than is given, and one just inside the true gap may be missed."]}, "run_times": {"this_property": ["Our DFT code, r²SCAN single point (14 atoms, 36 k-points): 10 s on 4 vCPUs (AMD EPYC).", "Our DFT code, HSE06 single point with band energies (14 atoms, 16 k-points, bands at 2 k-points): 41 s on 16 vCPUs (AMD EPYC).", "Our DFT code, r²SCAN single point with band energies (14 atoms, 54 k-points, bands at 4 k-points): 9 s on 4 vCPUs (AMD EPYC).", "Our DFT code, r²SCAN DFPT Γ-point phonons, permittivity and Born charges with their ground state (14 atoms, 36 k-points, further k-points of its own for the field's response): 23 s on 16 vCPUs (AMD EPYC).", "pydefect, finite-size charge corrections, 18 runs: 2 to 3 s each on 4 vCPUs (Intel Xeon), summing to 37 s.", "Its runs, timed or not, include those on the perfect crystal, and the semilocal search for the defect's structures."]}}